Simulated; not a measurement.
{"formula": "YbTe", "space_group": "Fm-3m", "property": "the band gap in LAK, TASK, mTASK or HLE17, semilocal stand-ins for a hybrid", "method": {"name": "a meta-GGA made for gaps, starting from the crystal as relaxed in r²SCAN+rVV10", "program": "VASP 6.6.1", "settings": {"functional": "mTASK"}, "run_in": "mTASK", "in_general": "Each meta-GGA is self-consistent on the ground state's structure and magnetic order, without spin–orbit coupling. In our tests against measured gaps, mean errors for s–p semiconductors and wide-gap insulators were: TASK +0.1 and −0.5 eV, mTASK +0.4 and +0.5, LAK −0.2 and −2.4, HLE17 −0.3 and −1.7, and r²SCAN −0.6 and −2.5. All were low for oxides with empty d shells, and TASK averaged −0.7 in oxides and fluorides. VASP gives the levels, and our own scripts find the band edges. Any check in GPAW calls Libxc through a wrapper of our own for LAK and HLE17, and makes some of its PAW files afresh.", "caveats": ["In an insulator, potentials of this kind put the f levels of Yb too near the Fermi level. So a real gap that involves them usually comes out too small, and is often missing where the shell holds electrons."]}, "notes": ["In an insulator, potentials of this kind put the f levels of Yb too near the Fermi level. So a real gap that involves them usually comes out too small, and is often missing where the shell holds electrons."], "values": {"band_gap_in_mTASK_in_eV": 0, "excess_of_the_least_direct_gap_over_the_band_gap_in_mTASK_in_eV": null}, "structure": {"cell": {"a": 6.226}, "sites": [["Yb", "4a", 0, 0, 0], ["Te", "4b", 0.5, 0.5, 0.5]], "relaxed_in": "r²SCAN+rVV10", "starting_structure": "a measured one from the Crystallography Open Database"}, "notes_on_the_results": {"notes": ["Band gap in mTASK, by VASP, on the structure that r²SCAN+rVV10 gave: none, as the valence and conduction bands overlap, by at least 0.11 eV.", "Band gap in r²SCAN+rVV10 itself, by our DFT code in the ground state: none, as the valence and conduction bands overlap, by at least 0.17 eV."]}, "run_times": {"this_calculation": ["VASP, mTASK ground state and band-edge search (2 atoms, 7×7×7 k-mesh): 2.0 min on 16 vCPUs (AMD EPYC)."]}}